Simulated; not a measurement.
{"formula": "BaMnTcO6", "space_group": "P312", "property": "altermagnetism and spin splitting", "method": {"name": "r²SCAN+U (U = 1.7 eV on Mn)", "program": "dft", "known_error": "Its classing of a given order agreed with a second analysis for all 137 antiferromagnets in our tests, so it is as sure as the calculated order and structure."}, "notes": ["These values belong to the calculated collinear order, which may well not be the real one, and another order would have others.", "The remaining notes are on the crystal's structure and ground state.", "r²SCAN+U can choose the wrong magnetic order, or give one to a crystal that really has none."], "caution": "The crystal's structure or ground state is in some doubt; see the notes after the results.", "structure": {"cell": {"a": 5.116, "c": 5.662}, "sites": [["Ba", "1a", 0, 0, 0], ["Mn", "1d", "1/3", "2/3", 0.5], ["Tc", "1f", "2/3", "1/3", 0.5], ["O", "6l", 0.4003, -0.0016, 0.6914]], "relaxed_in": "r²SCAN+U (U = 1.7 eV on Mn)", "starting_structure": "a calculated one from the Alexandria database"}, "values": {"is_altermagnet": false, "largest_spin_moment_within_a_sphere_μB": 2.64}, "ground_state": {"method": "r²SCAN+U", "program": "dft", "energy_above_hull_meV_per_atom": 68, "magnetic_order": "antiferromagnetic", "kind_of_order_is_decided_in_this_method": false}, "notes_on_the_results": {"notes": ["In the calculated order, spins are parallel out to 5.12 Å, and opposed in all of the Mn–Mn pairs at 5.66 Å and in all of the Tc–Tc pairs at 5.66 Å. The real crystal's pattern can be another.", "It isn't an altermagnet, since a translation takes one spin's atoms to the other's, which makes the two spins' bands the same at every k-point. None of the orders that were searched is one.", "The remaining notes are on the crystal's structure and ground state.", "The magnetic order is undecided, since the lowest states are too close to rank with confidence.", "The gap depends on the order: in r²SCAN+U and on the same k-points, another state, with a net moment of 4.0 μB per formula unit, has a gap that is 0.14 eV narrower.", "The crystal has moments on Tc, which has no U, and in our tests on such compounds the gap in r²SCAN+U was typically a third of HSE06's."]}}